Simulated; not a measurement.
{"formula": "WP2O7", "space_group": "Pa-3", "property": "phonon spectrum", "method": {"name": "harmonic phonons by finite displacements in r²SCAN+U", "program": "Our DFT code for the forces and phonopy 4.13 for the interpolation, with our own scripts for the force constants and sums", "known_error": "In our tests of r²SCAN, 11 of 136 crystals with a measured structure had an imaginary mode, and in 7 crystals whose lowest mode was at 20i to 73i cm⁻¹, VASP's lay within 9 cm⁻¹ of it."}, "notes": ["The force constants are from frozen waves at 8 distinct wavevectors, on a superlattice that is at least 16 Å across.", "Its magnetic state has less symmetry than its space group, as has any distortion that comes with it, which can split modes, and where it makes two kinds of one named point, the softer is listed.", "The LO–TO splitting is from Born charges and ε∞ found by perturbation theory in our DFT code with PBEsol+U, on the crystal as relaxed in PBEsol+U, with a U of 6.2 eV on W, so the longitudinal modes and the highest frequency are less sure than the rest.", "The zone's boundary is listed only where a wave doubles the cell.", "The dispersion's lines are in the reciprocal axes of the conventional cell, and run from Γ up to the wave that doubles the primitive cell. A point with * is interpolated, which is least sure for the lowest branches, and can make a real mode imaginary. At ζ = 0 the longitudinal modes have their shift for that direction. The moments make some equivalent directions unlike. Each line is only one of those, and its indices don't say which. Only the lowest and the highest modes are listed, and … stands for the rest.", "A negative frequency is an imaginary one.", "The values leave out spin–orbit coupling.", "The remaining notes are on the crystal's structure and ground state.", "A real form can lie above another if it is made at high pressure or temperature. DFT can also misrank two forms, as r²SCAN puts rutile above anatase, and hcp Co above bcc.", "The gap in r²SCAN+U may be too narrow, but a U on Mo or W can also open a gap in a crystal that is really a metal.", "The magnetic orders were compared without spin–orbit coupling, which is strong on W, and can change which is lowest.", "r²SCAN+U can choose the wrong magnetic order, or give one to a crystal that really has none."], "caution": "Some of these results are doubtful; see the notes after them.", "values": {"has_imaginary_modes": true, "most_imaginary_frequency_cm-1": -181, "most_imaginary_at": "R", "highest_frequency_cm-1": 1311, "optical_frequencies_at_gamma_cm-1": [-154, -140, -130, -45, -45, 13, 14, 15, 29, 31, 31, 57, 91, 100, 106, 107, 107, 129, 129, 137, 154, 154, 154, 162, 169, 174, 174, 175, 175, 197, 197, 197, 202, 218, 218, 218, 264, 264, 265, 266, 266, 267, 273, 273, 274, 280, 280, 280, 288, 289, 289, 289, 290, 290, 333, 334, 334, 375, 375, 375, 383, 383, 383, 383, 383, 491, 499, 499, 499, 503, 506, 542, 543, 544, 561, 561, 561, 563, 563, 563, 573, 573, 586, 586, 586, 698, 708, 708, 708, 913, 926, 936, 936, 943, 1010, 1010, 1010, 1019, 1118, 1118, 1119, 1120, 1120, 1139, 1139, 1139, 1154, 1155, 1156, 1165, 1167, 1167, 1167, 1207, 1306, 1306, 1308], "frequencies_at_zone_boundary_cm-1": {"R": [-181, -181, -181, -181, -118, -118, -118, -118, 48, 48, 48, 48, 84, 84, 84, 84, 90, 90, 90, 90, 92, 92, 92, 92, 100, 100, 100, 100, 150, 150, 150, 150, 236, 236, 236, 236, 255, 255, 255, 255, 260, 260, 260, 260, 285, 285, 285, 285, 313, 313, 313, 313, 326, 326, 326, 326, 338, 338, 338, 338, 360, 360, 360, 360, 367, 367, 367, 367, 474, 474, 474, 474, 536, 536, 536, 536, 564, 564, 564, 564, 567, 567, 567, 567, 569, 569, 569, 569, 710, 710, 710, 710, 923, 923, 923, 923, 956, 956, 956, 956, 1118, 1118, 1118, 1118, 1131, 1131, 1131, 1131, 1165, 1165, 1165, 1165, 1178, 1178, 1178, 1178, 1307, 1307, 1307, 1307], "X": [-133, -133, -124, -124, -76, -76, -47, -47, -35, -35, 31, 31, 37, 37, 60, 60, 60, 60, 106, 106, 128, 128, 134, 134, 138, 138, 159, 159, 165, 165, 177, 177, 221, 221, 223, 223, 231, 231, 237, 237, 257, 257, 264, 264, 276, 276, 281, 281, 286, 286, 302, 302, 304, 304, 308, 308, 323, 323, 325, 325, 374, 374, 376, 376, 376, 376, 380, 380, 485, 485, 504, 504, 527, 527, 542, 542, 552, 552, 557, 557, 565, 565, 569, 569, 577, 577, 581, 581, 704, 704, 709, 709, 935, 935, 937, 937, 1003, 1003, 1045, 1045, 1056, 1056, 1071, 1071, 1119, 1119, 1135, 1135, 1162, 1162, 1164, 1164, 1167, 1167, 1189, 1189, 1302, 1302, 1311, 1311], "M": [-133, -133, -133, -133, -96, -96, -96, -96, -62, -62, -62, -62, 32, 32, 32, 32, 82, 82, 82, 82, 119, 119, 119, 119, 147, 147, 147, 147, 168, 168, 168, 168, 222, 222, 222, 222, 248, 248, 248, 248, 261, 261, 261, 261, 275, 275, 275, 275, 304, 304, 304, 304, 319, 319, 319, 319, 327, 327, 327, 327, 371, 371, 371, 371, 373, 373, 373, 373, 484, 484, 484, 484, 541, 541, 541, 541, 554, 554, 554, 554, 563, 563, 563, 563, 578, 578, 578, 578, 708, 708, 708, 708, 946, 946, 946, 946, 986, 986, 986, 986, 1084, 1084, 1084, 1084, 1125, 1125, 1125, 1125, 1163, 1163, 1163, 1163, 1179, 1179, 1179, 1179, 1308, 1308, 1308, 1308]}, "dispersion_cm-1": {"(ζ, 0, 0)": {"ζ = 0": [-154, -140, -130, -45, -45, 0, 0, 0, 13, 15, 16, 31, 31, 34, 57, 91, 100, "…", 1207, 1274, 1306, 1306, 1308], "ζ = 1/4*": [-144, -136, -121, -98, -68, -65, -60, -42, -15, 24, 24, 32, 32, 33, 43, "…", 1201, 1285, 1307, 1308, 1310], "ζ = 1/2": [-133, -133, -124, -124, -76, -76, -47, -47, -35, -35, 31, 31, 37, 37, 60, 60, 60, 60, 106, 106, 128, 128, 134, 134, 138, 138, 159, 159, 165, 165, 177, 177, "…", 1164, 1164, 1167, 1167, 1189, 1189, 1302, 1302, 1311, 1311]}, "(ζ, ζ, 0)": {"ζ = 0": [-154, -140, -130, -45, -45, 0, 0, 0, 14, 15, 15, 30, 31, 33, 57, 91, 100, "…", 1207, 1285, 1306, 1306, 1308], "ζ = 1/4*": [-145, -126, -116, -108, -80, -79, -73, -69, -59, -49, -49, -11, -3, 47, 52, "…", 1198, 1298, 1308, 1309, 1309], "ζ = 1/2": [-131, -131, -131, -131, -100, -100, -100, -100, -61, -61, -61, -61, 31, 31, 31, 31, 82, 82, 82, 82, 119, 119, 119, 119, 147, 147, 147, 147, 169, 169, 169, 169, 223, 223, 223, 223, 248, 248, 248, 248, 261, 261, 261, 261, 275, 275, 275, 275, 304, 304, 304, 304, 319, 319, 319, 319, 327, 327, 327, 327, "…", 1083, 1083, 1083, 1083, 1126, 1126, 1126, 1126, 1163, 1163, 1163, 1163, 1179, 1179, 1179, 1179, 1308, 1308, 1308, 1308]}, "(ζ, ζ, ζ)": {"ζ = 0": [-154, -140, -130, -45, -45, 0, 0, 0, 14, 15, 16, 30, 31, 34, 57, 91, 100, "…", 1207, 1288, 1306, 1306, 1308], "ζ = 1/4*": [-150, -141, -105, -103, -100, -90, -88, -81, -75, -62, -59, -25, -24, -17, 79, "…", 1195, 1303, 1308, 1309, 1309], "ζ = 1/2": [-181, -181, -181, -181, -118, -118, -118, -118, 48, 48, 48, 48, 84, 84, 84, 84, 90, 90, 90, 90, 92, 92, 92, 92, 101, 101, 101, 101, 150, 150, 150, 150, 236, 236, 236, 236, 255, 255, 255, 255, 260, 260, 260, 260, 285, 285, 285, 285, 313, 313, 313, 313, 326, 326, 326, 326, 338, 338, 338, 338, "…", 1118, 1118, 1118, 1118, 1131, 1131, 1131, 1131, 1165, 1165, 1165, 1165, 1178, 1178, 1178, 1178, 1307, 1307, 1307, 1307]}}, "density_of_states": {"bin_width_cm-1": 100, "percent_of_modes": [6, 11, 15, 15, 3, 14, 0, 3, 0, 5, 4, 11, 0, 3], "percent_imaginary": 9.9}, "mean_frequency_cm-1": null, "zero_point_energy_meV_per_atom": null, "vibrational_entropy_J_per_K_mol_atoms": null, "isochoric_heat_capacity_J_per_K_mol_atoms": null}, "structure": {"cell": {"a": 8.292}, "sites": [["W", "4a", 0, 0, 0], ["P", "8c", 0.39, 0.39, 0.39], ["O", "4b", 0.5, 0.5, 0.5], ["O", "24d", 0.0547, 0.7183, 0.4094]], "relaxed_in": "r²SCAN+U (U = 3 eV on W)", "starting_structure": "a calculated one from the Materials Project"}, "ground_state": {"method": "r²SCAN+U", "program": "our DFT code", "energy_above_hull_meV_per_atom": 38, "magnetic_order": "antiferromagnetic"}, "notes_on_the_results": {"notes": ["There are imaginary modes at 8 of the 8 wavevectors that were calculated. The lowest calculated mode is 181i cm⁻¹ at R. It has 94% of its kinetic energy on O. O moves furthest. So the crystal would distort at 0 K, unless zero-point motion prevents it. Heat can make such a structure stable, which harmonic phonons can't show.", "The optical frequencies at Γ are without the shift of the longitudinal modes, which takes none above the highest.", "The sums over the modes don't count as values, since they need every mode to be real. With every imaginary mode, which is 9.9% of all, taken as a real one of the same size, the sums over the zone give a mean frequency of 491 cm⁻¹, a zero-point energy of 91.4 meV per atom, and at 298 K an entropy of 19.3 and a heat capacity of 16.4 J/(K·mol of atoms). The lowest gap in the spectrum runs from 188 to 197 cm⁻¹.", "The forces are those of its calculated antiferromagnetic order at 0 K.", "The remaining notes are on the crystal's structure and ground state.", "The crystal lies 38 meV per atom above another structure of this formula, one from the Materials Project in space group P2_1."]}, "run_times": {"this_property": ["Our DFT code, r²SCAN+U single point, 143 runs (spin-polarised): from 56 s (40 atoms, 4×4×4 k-mesh) to 6.1 min (80 atoms, 32 k-points) on 16 vCPUs (AMD EPYC), summing to 8.7 h.", "Our DFT code, PBEsol+U single point, 5 runs (40 atoms, spin-polarised): from 13 s (3×3×3 k-mesh) to 41 s (96 k-points) on 16 vCPUs (AMD EPYC), summing to 1.9 min.", "Our DFT code, PBEsol+U search for the lowest filling of the orbitals, 2 runs (40 atoms, 4 k-points, spin-polarised, light settings): 3.2 to 4.9 min each on 4 vCPUs (AMD EPYC).", "Our DFT code, PBEsol+U relaxation, 2 runs (40 atoms, 3×3×3 k-mesh, spin-polarised): 80 s (15 steps) and 1.7 min (18 steps) on 16 vCPUs (AMD EPYC).", "Our DFT code, PBEsol+U single point with band energies, 2 runs (40 atoms, 96 k-points, spin-polarised): 50 s (bands at 24 k-points) and 59 s (bands at 56 k-points) on 16 vCPUs (AMD EPYC).", "Our DFT code, PBEsol+U DFPT permittivity and Born charges with their ground state (40 atoms, 36 k-points, 144-point k-mesh for the field's response in a reduced basis, spin-polarised): 9.9 min on 16 vCPUs (AMD EPYC).", "phonopy, phonon spectrum and thermal properties from given force constants (40 atoms): 22 s on 4 vCPUs (Intel Xeon).", "phonopy, phonon density of states from given force constants (40 atoms): 3 s on 4 vCPUs (Intel Xeon).", "phonopy, phonon dispersion from given force constants (40 atoms): 3 s on 4 vCPUs (Intel Xeon).", "Together these used 144 vCPU-hours."]}}